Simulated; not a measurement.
{"fragment": "cyclo[CCH2CH2CHCHCH2CH2CH]", "formula": "C8H11", "face": "Ir(111)", "about": "Part of a network of reactions for the thermal atomic layer deposition of Ir on itself. The slab was cut from the crystal at rev-vdW-DF2's lattice (a = 3.859 Å), and is 11.1 Å thick, with its lowest 67% of atoms held. In rev-vdW-DF2's tests of this slab with Cl, CO and an adatom, a finer k-mesh than the energies' moved an energy of adsorption by up to 0.02 eV (1.0%), a wider cell (where the site was the same) by 0.05 eV (2.3%), and more held layers by 0.06 eV (2.9%), where the percentages are of those energies' mean size.", "method": "Plane-wave PAW DFT. rev-vdW-DF2 made the structures and vibrations, from starts that learned potentials proposed, and r²SCAN+rVV10, optB88-vdW and RPBE are single points on those structures. optB88-vdW is close kin to rev-vdW-DF2, so their agreement shows little, and RPBE has no dispersion, so it binds large fragments too weakly. A star marks what is adsorbed. Each fragment is alone in its cell on a clean face, where a film that grows is crowded and rough. Energies are electronic, with no zero-point energy unless they say so. The slab is Ir96, with its lowest 64 atoms held, in a cell of 1.03 nm² by 30 Å, with a dipole correction. Its k-mesh is 2×2 shifted for structures and 3×3 shifted for energies, which are extrapolated from a Gaussian smearing of 0.2 eV. Each energy had a search for lower electronic states. rev-vdW-DF2's also tested for a magnet, and the other methods have spin only where it found one. Free molecules and solids were relaxed in rev-vdW-DF2 too, in cells and meshes of their own, and each method has one cutoff for them and the slab. Atoms count as bonded within 1.22 times the sum of their covalent radii plus 0.1 Å, and hollows of different stacking aren't told apart. Wavenumbers are with the slab held still, so by the reduced mass the stretch of a bond to one of its atoms is too low, by up to about half where that atom is much the lighter.", "search": "The learned potential PET-MAD relaxed 112 starts, which were made by docking it at random sites. It then tried 96 changes to the lowest. Another learned potential relaxed 144 more starts. DFT relaxed 5 of the proposed structures.", "known_errors": ["Against 9 binding energies of H, O and small molecules on Ru, Rh and Ir, derived from measurements, the mean absolute error was 0.33 eV (29% of the mean size) in rev-vdW-DF2, 0.49 (43%) in r²SCAN+rVV10, 0.33 (29%) in optB88-vdW and 0.29 (25%) in RPBE. In rev-vdW-DF2, all of them were too strong. RPBE's error is mostly that of NH₃ and two alkanes, which it binds too weakly or not at all. In rev-vdW-DF2, 7 differences between them of over 0.2 eV (0.61 on average) were 25% off, and 100% had the right sign. So rev-vdW-DF2 missed our pass mark (0.2 eV and 25%, with differences under 50% off and 85% right in sign). Trends between faces are barely tested. No measured case had a halogen, a precursor or a large ligand, or was on Mo or a compound.", "A random 75 early fragments were searched again, about three times as hard and from another seed. In rev-vdW-DF2 that found a state over 0.1 eV lower (3% of a mean formation energy) in 6 of them, by at most 0.8 eV. The larger ones among them had had about 50 to 65 starts on PET-MAD, where later ones have 112."], "first_starts_that_became_something_else_on_PET-MAD": {"cyclo[CCCH2CH2CHCHCH2CH2]* + H*": 4, "[CH]1[CH2][CH2][CH]2[CH][CH2][CH2][C]12*": 2, "cyclo[CCH2CH2CHCCH2CH2CH]* + H*": 1, "cyclo[CCH2CH2CCHCH2CH2CH]* + H*": 1}, "formation_energy_eV": {"reaction": "8 CH4(g) → cyclo[CCH2CH2CHCHCH2CH2CH]* + 10.5 H2(g)", "rev-vdW-DF2": 6.19, "r²SCAN+rVV10": 6.83, "optB88-vdW": 6.29, "RPBE": 9.37, "range": "3.18 eV, 44% of their mean size (0.64 eV without RPBE)", "signs": "agree"}, "in_rev-vdW-DF2": {"bonded": "C to 2 Ir; C to 1 Ir (×3)", "bonds_to_the_slab_Å": {"C1–Ir(s)": [2.05, 2.17], "C2–Ir(s)": [2.12], "C10–Ir(s)": [2.16], "C12–Ir(s)": [2.17]}, "own_bonds_Å": {"C1–C2": 1.5, "C2–C4": 1.52, "C4–C7": 1.53, "C7–C10": 1.52, "C10–C12": 1.51, "C12–C14": 1.54, "C1–C17": 1.51, "C14–C17": 1.55}, "bader_charge_e": -0.25, "bader_charges_e": {"C1": -0.2, "C2": -0.1, "C4": 0.04, "C7": 0.04, "C10": -0.09, "C12": -0.1, "C14": 0.04, "C17": 0.04}, "work_function_eV": {"clean": 5.75, "with_it": 4.58}, "d_band_centre_of_the_bonded_atoms_when_clean_eV": -2.13, "largest_move_of_a_slab_atom_Å": 0.29, "wavenumbers_cm-1": "106 141 142 190 200 236 267 307 357 375 418 498 526 566 657 667 754 783 801 807 865 926 937 959 973 988 1014 1041 1072 1124 1142 1162 1179 1203 1208 1229 1248 1256 1275 1288 1328 1339 1406 1409 1413 1433 2637 2806 2876 2892 2899 2908 2927 2929 2940 2963 2981", "poses_and_their_eV_above_it_on_the_structures_mesh": [["C to 2 Ir; C to 1 Ir (×3)", 0.0], ["C to 2 Ir; C to 1 Ir (×3)", 0.12], ["C to 2 Ir (×2); C to 1 Ir (×2); H to 1 Ir", 0.15], ["C to 1 Ir (×4)", 0.4], ["C to 2 Ir; C to 1 Ir", 0.48]], "structure_Å": "C1 0.00 0.00 1.74; C2 0.19 1.45 2.04; H3 1.27 1.62 2.23; C4 -0.54 2.15 3.18; H5 -0.03 3.12 3.34; H6 -0.33 1.56 4.09; C7 -2.05 2.41 3.07; H8 -2.22 3.44 2.73; H9 -2.47 2.37 4.09; C10 -2.88 1.48 2.20; H11 -3.94 1.66 2.43; C12 -2.60 0.00 2.17; H13 -3.60 -0.51 2.09; C14 -1.80 -0.70 3.29; H15 -2.26 -1.68 3.48; H16 -1.90 -0.12 4.22; C17 -0.31 -0.92 2.91; H18 0.36 -0.71 3.75; H19 -0.16 -1.97 2.61; Ir(s) -1.58 -0.34 0.29; Ir(s) 1.15 -0.39 0.09; Ir(s) -0.17 2.08 0.04; Ir(s) -2.93 2.02 0.10"}, "run_times": ["a search for a fragment's poses with the learned potential PET-MAD (115 atoms): 822 s on 16 vCPUs (AMD EPYC).", "relaxations with a learned potential, and not DFT (115 atoms): 24 s on one shared H100.", "rev-vdW-DF2 relaxation of a slab, 6 runs (96 to 115 atoms): 58 to 330 s each on 16 vCPUs (AMD EPYC).", "rev-vdW-DF2 single point on a slab, with a search for lower electronic states, 3 runs (96 to 115 atoms): 37 to 655 s each on 16 vCPUs (AMD EPYC).", "r²SCAN+rVV10 single point on a slab, with a search for lower electronic states, 2 runs (96 to 115 atoms): 276 to 464 s each on 16 vCPUs (AMD EPYC).", "optB88-vdW single point on a slab, with a search for lower electronic states, 2 runs (96 to 115 atoms): 70 to 114 s each on 16 vCPUs (AMD EPYC).", "RPBE single point on a slab, with a search for lower electronic states, 2 runs (96 to 115 atoms): 52 to 92 s each on 16 vCPUs (AMD EPYC).", "rev-vdW-DF2 force constants of an adsorbate by finite differences in the DFT code, 4 runs (115 atoms): 699 to 3,176 s each on 16 vCPUs (AMD EPYC, Intel Xeon)."]}